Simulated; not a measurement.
{"material": "Ag(001) on Al₂O₃(11−20) (corundum structure)", "family": "metal films on oxides and halides", "design": {"metal": "Ag(001)", "substrate": "Al2O3(11-20)"}, "interface": "Ag(001) on Al₂O₃(11−20) (corundum structure)", "metal_structure": "fcc", "model": "A clean film on a clean face, at 0 K. It is strained to a common cell with at least six of its atoms to a layer, and never to a smaller one or a multiple of that, even where the two lattices match, so it usually meets the face at many different sites. The work of adhesion is the work to part them, or twice the metal's surface energy if that is less. The contact angle follows from it by the Young–Dupré equation.", "method": "r²SCAN+rVV10 with PAW at 450 eV, in the DFT code. The learned potential PET-MAD searched for the face's reconstruction and the film's placing, and DFT relaxed the lowest that it found, with the ceramic's lower half held and the film's outer layers rigid. There is no dipole correction. Each material's crystal and surface energy, and an insulator's band edges, were calculated once beforehand, and aren't among this design's timed runs.", "check_against_measurements": {"summary": "The work of adhesion was compared with published wetting, mostly read at second hand (Harding 1970, Ogino 1973, Li 1992, Gladkikh 2015, and others). Nearly all is of liquid drops, whose works were divided by 0.78, the median ratio of the liquids' measured tensions to the calculated surface energies. On 46 pairs, changes were 0.73 J/m² off, against 0.84 for predicting none, but changes of substrate alone were no better than predicting none, and Fe, Co and Ni on silica came out about 1 J/m² too low. So the least change is supported only for a change of metal. A single contact angle, fitted to all pairs, does better, at 0.60. Pairs that reacted in the laboratory were left out, though some are allowed here, such as Ti on MgO. The angle was not scored, and the height and the barrier are unchecked. Three pairs that were found later, on Y₂O₃ and BaTiO₃, were missed by 0.4 to 0.6 J/m², and leave those figures nearly as they are. Only 16 of the listed crystals were compared, so the rest are unchecked, as are films of Sb, Bi and compounds.", "properties": {"work of adhesion": {"bar": "missed, with an error in a change of 0.73 J/m² where at most 0.45 was allowed, and 73% of signs right where 80% were needed", "least_change_taken_as_resolved": "0.8 J/m²"}}, "failed": {"a work of adhesion's change between two substrates": "an error in a change of 0.68 J/m², against a bar of 0.45 and 0.60 for predicting no change"}}, "work_of_adhesion_J_per_m2": 0.9, "work_to_part_J_per_m2": 0.9, "work_to_part_before_sides_relax_J_per_m2": 1.33, "work_to_part_by_PET_MAD_J_per_m2": 0.48, "given_back_as_sides_relax_J_per_m2": {"film": 0.03, "ceramic": 0.41}, "contact_angle_degrees": 108, "metal_surface_energy_J_per_m2": 1.29, "ceramic_surface_energy_mean_of_both_faces_J_per_m2": 2.51, "first_layer_above_highest_ceramic_atom_angstrom": 2.08, "first_layer_to_nearest_ceramic_atom": {"Ag–O": {"least_angstrom": 2.27, "mean_angstrom": 2.58, "film_atoms": 9, "film_atoms_near_the_least": 6, "near_means_within_angstrom": 0.35}, "Ag–Al": {"least_angstrom": 2.84, "mean_angstrom": 3.27, "film_atoms": 9, "film_atoms_near_the_least": 3, "near_means_within_angstrom": 0.35}}, "in_the_top_angstrom_of_a_cell_of_the_bare_face": "3 O and 4 Al", "area_angstrom2": 71.2, "film_principal_strains": [0.0002, -0.0479], "angle_as_laid_between_film_shortest_in_plane_bond_and_face_shortest_repeat_degrees": 32.4, "k_mesh": [3, 3, 1], "electron_barrier_with_HSE06_edges_eV": 3.35, "ceramic_HSE06_gap_on_its_mesh_eV": 8.16, "barrier_range_over_the_middle_atoms_eV": 0.35, "barrier_definition": "The bulk's HSE06 conduction edge, lined up on the electrostatic potential at the slab's middle atoms, less the slab's r²SCAN+rVV10 Fermi level. The range is the span of those atoms' line-ups. That span is between single sites of a thin, relaxed slab, and isn't the mean's error. In 173 test designs the innermost atoms alone moved the mean by at most about 0.25 eV.", "bulk_HSE06_and_r2SCAN_edges_seconds_on_16_CPUs": 27, "structure_relaxed_by_PET_MAD": {"cell_angstrom": [[-6.465, 5.094, 0.0], [-7.506, -5.094, 0.0], [0.0, 0.0, 28.399]], "elements": ["O", "O", "O", "O", "O", "O", "Al", "Al", "Al", "Al", "Al", "Al", "Al", "Al", "O", "O", "O", "O", "O", "O", "O", "O", "O", "O", "O", "O", "Al", "Al", "Al", "Al", "Al", "Al", "Al", "Al", "O", "O", "O", "O", "O", "O", "O", "O", "O", "O", "O", "O", "Al", "Al", "Al", "Al", "Al", "Al", "Al", "Al", "O", "O", "O", "O", "O", "O", "O", "O", "O", "O", "O", "O", "Al", "Al", "Al", "Al", "Al", "Al", "Al", "Al", "O", "O", "O", "O", "O", "O", "Ag", "Ag", "Ag", "Ag", "Ag", "Ag", "Ag", "Ag", "Ag", "Ag", "Ag", "Ag", "Ag", "Ag", "Ag", "Ag", "Ag", "Ag", "Ag", "Ag", "Ag", "Ag", "Ag", "Ag", "Ag", "Ag", "Ag", "Ag", "Ag", "Ag", "Ag", "Ag", "Ag", "Ag", "Ag", "Ag"], "positions_angstrom": [[-1.748, -0.003, 5.5], [-8.734, -0.003, 5.5], [-4.003, 1.808, 5.752], [-10.989, 1.808, 5.752], [-5.955, 3.285, 5.753], [-6.476, -1.809, 5.753], [-2.392, 1.327, 6.387], [-9.378, 1.327, 6.387], [-8.089, -1.332, 6.388], [-7.568, 3.762, 6.388], [-11.724, -1.608, 6.476], [-4.738, -1.608, 6.476], [-5.741, 1.606, 6.475], [-6.262, -3.488, 6.475], [-8.024, -3.317, 7.044], [-7.503, 1.777, 7.044], [-9.964, -1.778, 7.046], [-2.978, -1.778, 7.046], [-5.24, -0.0, 7.277], [-12.226, -0.0, 7.277], [-4.98, 2.546, 7.971], [-5.5, -2.548, 7.971], [-7.736, -0.761, 8.097], [-7.215, 4.333, 8.097], [-2.744, 0.761, 8.097], [-9.729, 0.761, 8.097], [-5.553, 4.073, 8.82], [-6.073, -1.021, 8.82], [-4.406, 1.021, 8.821], [-11.392, 1.021, 8.821], [-8.446, -4.03, 8.76], [-7.925, 1.064, 8.76], [-9.541, -1.064, 8.76], [-2.555, -1.064, 8.76], [-6.23, 0.78, 9.521], [-6.75, -4.314, 9.521], [-11.235, -0.78, 9.521], [-4.249, -0.78, 9.521], [-8.993, -2.547, 9.713], [-8.472, 2.547, 9.713], [-1.748, -0.0, 10.279], [-8.734, -0.0, 10.309], [-3.986, 1.774, 10.482], [-10.983, 1.756, 10.502], [-5.973, 3.317, 10.479], [-6.482, -1.755, 10.502], [-2.286, 1.509, 11.166], [-9.315, 1.472, 11.244], [-8.153, -1.472, 11.241], [-7.673, 3.585, 11.165], [-11.652, -1.511, 11.149], [-4.7, -1.503, 11.191], [-5.816, 1.511, 11.15], [-6.299, -3.592, 11.193], [-7.987, -3.29, 11.891], [-7.484, 1.761, 11.897], [-9.983, -1.761, 11.897], [-3.014, -1.803, 11.892], [-5.224, 0.017, 12.04], [-12.245, -0.02, 12.033], [-4.981, 2.548, 12.73], [-5.502, -2.548, 12.767], [-7.754, -0.77, 13.024], [-7.271, 4.292, 12.89], [-2.687, 0.803, 12.896], [-9.711, 0.771, 13.03], [-5.491, 4.17, 13.433], [-5.997, -1.096, 13.852], [-4.467, 0.933, 13.438], [-11.467, 1.111, 13.881], [-8.437, -3.878, 13.534], [-7.812, 1.123, 13.571], [-9.66, -1.117, 13.569], [-2.565, -1.208, 13.532], [-6.173, 0.735, 14.293], [-6.891, -4.43, 14.277], [-11.297, -0.729, 14.293], [-4.116, -0.661, 14.274], [-9.075, -2.526, 14.48], [-8.393, 2.534, 14.478], [-7.968, 3.166, 16.636], [-10.206, 4.761, 16.647], [-11.989, 2.555, 16.326], [-13.757, 0.328, 16.651], [-12.337, 6.494, 16.616], [-14.16, 4.19, 16.562], [-15.996, 1.922, 16.634], [-9.826, 0.913, 16.554], [-18.096, 3.683, 16.618], [-6.063, 3.398, 18.71], [-8.228, 5.091, 18.714], [-10.012, 2.822, 18.716], [-11.786, 0.602, 18.698], [-10.394, 6.779, 18.708], [-12.184, 4.49, 18.695], [-13.957, 2.272, 18.714], [-14.326, 6.21, 18.684], [-16.114, 3.975, 18.688], [-8.043, 3.107, 20.861], [-10.198, 4.805, 20.861], [-11.982, 2.541, 20.861], [-13.766, 0.278, 20.861], [-12.353, 6.503, 20.861], [-14.137, 4.239, 20.861], [-15.921, 1.975, 20.861], [-9.827, 0.843, 20.861], [-18.076, 3.673, 20.861], [-6.074, 3.39, 22.899], [-8.229, 5.088, 22.899], [-10.013, 2.824, 22.899], [-11.796, 0.56, 22.899], [-10.384, 6.786, 22.899], [-12.168, 4.522, 22.899], [-13.952, 2.258, 22.899], [-14.323, 6.22, 22.899], [-16.107, 3.956, 22.899]]}, "structure_relaxed_by_DFT": {"cell_angstrom": [[-6.465, 5.094, 0.0], [-7.506, -5.094, 0.0], [0.0, 0.0, 28.399]], "elements": ["O", "O", "O", "O", "O", "O", "Al", "Al", "Al", "Al", "Al", "Al", "Al", "Al", "O", "O", "O", "O", "O", "O", "O", "O", "O", "O", "O", "O", "Al", "Al", "Al", "Al", "Al", "Al", "Al", "Al", "O", "O", "O", "O", "O", "O", "O", "O", "O", "O", "O", "O", "Al", "Al", "Al", "Al", "Al", "Al", "Al", "Al", "O", "O", "O", "O", "O", "O", "O", "O", "O", "O", "O", "O", "Al", "Al", "Al", "Al", "Al", "Al", "Al", "Al", "O", "O", "O", "O", "O", "O", "Ag", "Ag", "Ag", "Ag", "Ag", "Ag", "Ag", "Ag", "Ag", "Ag", "Ag", "Ag", "Ag", "Ag", "Ag", "Ag", "Ag", "Ag", "Ag", "Ag", "Ag", "Ag", "Ag", "Ag", "Ag", "Ag", "Ag", "Ag", "Ag", "Ag", "Ag", "Ag", "Ag", "Ag", "Ag", "Ag"], "positions_angstrom": [[-1.748, -0.003, 5.5], [-8.734, -0.003, 5.5], [-4.003, 1.808, 5.752], [-10.989, 1.808, 5.752], [-5.955, 3.285, 5.753], [-6.476, -1.809, 5.753], [-2.392, 1.327, 6.387], [-9.378, 1.327, 6.387], [-8.089, -1.332, 6.388], [-7.568, 3.762, 6.388], [-11.724, -1.608, 6.476], [-4.738, -1.608, 6.476], [-5.741, 1.606, 6.475], [-6.262, -3.488, 6.475], [-8.024, -3.317, 7.044], [-7.503, 1.777, 7.044], [-9.964, -1.778, 7.046], [-2.978, -1.778, 7.046], [-5.24, -0.0, 7.277], [-12.226, -0.0, 7.277], [-4.98, 2.546, 7.971], [-5.5, -2.548, 7.971], [-7.736, -0.761, 8.097], [-7.215, 4.333, 8.097], [-2.744, 0.761, 8.097], [-9.729, 0.761, 8.097], [-5.553, 4.073, 8.82], [-6.073, -1.021, 8.82], [-4.406, 1.021, 8.821], [-11.392, 1.021, 8.821], [-8.446, -4.03, 8.76], [-7.925, 1.064, 8.76], [-9.541, -1.064, 8.76], [-2.555, -1.064, 8.76], [-6.23, 0.78, 9.521], [-6.75, -4.314, 9.521], [-11.235, -0.78, 9.521], [-4.249, -0.78, 9.521], [-8.993, -2.547, 9.713], [-8.472, 2.547, 9.713], [-1.747, 0.0, 10.27], [-8.733, -0.0, 10.292], [-3.982, 1.776, 10.463], [-10.981, 1.756, 10.487], [-5.977, 3.317, 10.463], [-6.485, -1.756, 10.487], [-2.287, 1.508, 11.172], [-9.312, 1.47, 11.242], [-8.154, -1.47, 11.241], [-7.673, 3.586, 11.172], [-11.656, -1.514, 11.153], [-4.703, -1.504, 11.196], [-5.811, 1.514, 11.153], [-6.298, -3.59, 11.197], [-7.988, -3.291, 11.878], [-7.484, 1.764, 11.878], [-9.982, -1.765, 11.878], [-3.013, -1.803, 11.878], [-5.218, 0.021, 12.018], [-12.25, -0.022, 12.018], [-4.98, 2.546, 12.691], [-5.501, -2.548, 12.738], [-7.755, -0.764, 12.991], [-7.268, 4.301, 12.88], [-2.692, 0.793, 12.881], [-9.712, 0.764, 12.992], [-5.487, 4.166, 13.432], [-6.007, -1.107, 13.847], [-4.474, 0.928, 13.433], [-11.461, 1.109, 13.854], [-8.43, -3.891, 13.526], [-7.812, 1.118, 13.554], [-9.656, -1.117, 13.554], [-2.572, -1.202, 13.526], [-6.174, 0.737, 14.256], [-6.869, -4.414, 14.25], [-11.295, -0.737, 14.256], [-4.135, -0.682, 14.248], [-9.063, -2.527, 14.441], [-8.405, 2.528, 14.44], [-7.982, 3.156, 16.581], [-10.187, 4.796, 16.593], [-11.977, 2.547, 16.253], [-13.771, 0.293, 16.592], [-12.329, 6.513, 16.56], [-14.132, 4.205, 16.482], [-15.977, 1.933, 16.577], [-9.827, 0.886, 16.481], [-18.095, 3.67, 16.558], [-6.059, 3.4, 18.635], [-8.226, 5.091, 18.636], [-10.018, 2.818, 18.628], [-11.777, 0.605, 18.611], [-10.394, 6.783, 18.635], [-12.185, 4.484, 18.612], [-13.944, 2.272, 18.626], [-14.328, 6.201, 18.61], [-16.099, 3.982, 18.61], [-8.041, 3.11, 20.752], [-10.197, 4.808, 20.752], [-11.98, 2.544, 20.752], [-13.764, 0.28, 20.752], [-12.352, 6.506, 20.752], [-14.136, 4.242, 20.752], [-15.919, 1.978, 20.752], [-9.825, 0.846, 20.752], [-18.074, 3.676, 20.752], [-6.072, 3.393, 22.79], [-8.227, 5.091, 22.79], [-10.011, 2.827, 22.79], [-11.795, 0.563, 22.79], [-10.382, 6.789, 22.79], [-12.166, 4.525, 22.79], [-13.95, 2.261, 22.79], [-14.321, 6.223, 22.79], [-16.105, 3.959, 22.79]]}, "run_times": ["search of a film's placings with PET-MAD (116 atoms): 92 s on 16 vCPUs (Intel Xeon).", "r²SCAN+rVV10 relaxation of a slab, 5 runs (36 to 116 atoms): 30 to 339 s each on 16 vCPUs (AMD EPYC, Intel Xeon).", "r²SCAN+rVV10 levels of a slab (116 atoms): 74 s on 16 vCPUs (AMD EPYC)."]}